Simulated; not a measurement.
{"formula": "Sc12Fe6Ga", "space_group": "Im-3", "property": "magnetic ground state among collinear orders", "method": {"name": "r²SCAN", "program": "dft", "known_error": "On metals of V to Ni other than oxides and halides in our tests, it told rightly whether a magnet has a net moment or is an antiferromagnet in 82 of 96, made strong magnets' net moments 14% too large on average, and gave moments to 13 of 22 that have no magnetic order. Its competing phases and elements may have used any of our builds. Put on one zero, their energies agreed within 0.13 meV per atom in nine of ten, but about one magnetic run in fifty ended in another state."}, "notes": ["The moments are spins alone, and a site's is that within a sphere whose radius is about 0.4 of its atom's shortest bond.", "Moments that are too large can reverse the polarisation's sign, as they do in iron.", "r²SCAN puts the magnetic metals Cr, Fe and Co too low in energy beside many of their compounds, so one that has been made can seem unstable, most of all where that element is among its competing phases.", "In our tests r²SCAN made most magnetic metals' net moments too large, a few by over half. A weak moment can be several times too large, and even a large one may not be real."], "caution": "Some of these results are doubtful; see the notes after them.", "values": {"magnetic_order": "ferromagnetic", "kind_of_order_is_decided_in_this_method": true, "net_moment_μB_per_formula_unit": 8.32, "magnetisation_T": 0.26, "site_moments_μB": {"Sc": -0.18, "Fe": 2.08, "Ga": 0.03}, "spin_polarisation_at_fermi_level_percent": -21, "list_of_orders": [{"order": "parallel spins", "energy_meV_per_magnetic_atom": 0}, {"order": "spins opposed in none of the Fe–Fe pairs at 2.15 Å, 1/3 at 3.61 Å and all at 6.82 Å", "energy_meV_per_magnetic_atom": 48}, {"order": "spins opposed in 1/6 of the Fe–Fe pairs at 2.15 Å, 1/4 at 3.61 Å and 7/12 at 6.82 Å", "energy_meV_per_magnetic_atom": 60}, {"order": "spins opposed in none of the Fe–Fe pairs at 2.15 Å, 2/3 at 3.61 Å and none at 6.82 Å", "energy_meV_per_magnetic_atom": 78}, {"order": "spins opposed in all of the Fe–Fe pairs at 2.15 Å, half at 3.61 Å and none at 6.82 Å", "energy_meV_per_magnetic_atom": 195}]}, "structure": {"cell": {"a": 9.037}, "sites": [["Sc", "24g", 0, 0.1927, 0.2899], ["Fe", "12e", 0.1189, 0, 0.5], ["Ga", "2a", 0, 0, 0]], "relaxed_in": "r²SCAN", "starting_structure": "a calculated one from the Alexandria database"}, "ground_state": {"method": "r²SCAN", "program": "dft", "energy_above_hull_meV_per_atom": 112}, "notes_on_the_results": {"notes": ["By their coarse meshes of k-points, the list's energies can be several meV off.", "The polarisation is averaged over about 0.1 eV, and is negative since it favours the minority spin.", "This is the lowest state found from 13 collinear starts. The list's distances and energies, per Fe, are from rougher runs with fewer k-points, on the structure relaxed from parallel spins. With the two compared states relaxed and with the full k-points, the best other state lies 45 meV per Fe higher. The list leaves out further states, from +99 up."]}}